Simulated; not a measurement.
{"property": "core-level binding energies and their shifts (XPS)", "surface": "bare TiN(100)", "species": "HI (hydrogen iodide), adsorbed whole. Its I is bonded to 1 Ti of the surface.", "structure_from": "r²SCAN+rVV10 in our DFT code relaxed it, after a search with a learned potential. It's the lowest structure found in which the adsorbate stays whole, but the search also met a lower product of a reaction. In that functional it lies at -0.43 eV from the clean slab and the free adsorbate.", "series": ["Core levels after adsorption of the hydrogen halides on bare TiN(100), changing the halogen", "Core levels after adsorption of HI on the metals, nitrides and oxides that meet in selective deposition, changing the surface"], "slab": "The slab was cut from the bulk crystal, with 4 atomic layers. The lowest 2 are held at the bulk's places. Here its cell has 52 Ti, 52 N, I and H in all, on 1.16 nm², which makes 0.86 of the added species per nm².", "definition": "A binding energy is the energy that takes one electron out of that atom's core shell, with the other electrons relaxed and the nuclei held, as in the main line of an X-ray photoelectron spectrum (XPS). It counts from the Fermi level. For a shift from a gas, the clean face's work function is added. A shift is this line less the other, so that a positive one is a higher binding energy. Its initial-state part is the change in the depth of the shell's Kohn–Sham level without a hole, and its final-state part is the rest, which is negative where the hole is better screened. Satellites, multiplets and vibrations are left out.", "method": "Plane-wave PAW DFT in VASP 6.6.1, in r²SCAN, RPBE and PBEsol, all on that one structure, with a cutoff of 450 eV, real-space projectors, Gaussian smearing of 0.15 eV, a Γ-centred 3×3 mesh, and the Coulomb kernel cut off across the vacuum. The PAW files are Ti_sv, N_GW, I and H. Each energy is the difference of two self-consistent total energies, with and without the hole (ΔSCF). The hole is spherical and has no spin, and the rest of the core is frozen. The runs have no spin. The electron goes to the Fermi level. Our own classical correction, for a charge and its mirror image with the calculated dipole, takes out the repulsion of the hole's periodic images. Charges are Bader's, from critic2, and count the hole's own. They're only a rough guide to a shift, since a hole makes its atom's basin swell, and the border between two atoms of one element moves easily. So a species' gain of Bader electrons overstates what the hole draws from the slab, most of all where its atom is bonded to the surface. A bond here is a distance within about 0.4 Å of the sum of two covalent radii.", "scale": "The calculation gives only differences, so each functional is made to match one measured line of each element, which no shift depends on: I 3d5/2 at 627.56 eV in HI gas (as given by Beach, 1985); Ti 2p3/2 at 453.8 eV from the Fermi level in titanium (as given by the X-Ray Data Booklet); N 1s at 405.52 eV in NH3 gas (as given by Jana and Herbert, 2023).", "known_errors": "Our lab check was on faces of metals, clean and with atoms or small molecules. r²SCAN missed 19 measured shifts of the substrate's own top atoms by 0.07 eV on average, or 20% of their mean size (RPBE by 0.06 eV and PBEsol by 0.06 eV), and by 0.1 at most, and had the right sign in 15 of the 15 of 0.2 eV or more. It missed 34 binding energies by 0.20 eV on average, or 0.05% (RPBE by 0.26 eV and PBEsol by 0.27 eV), and by 0.7 at most. In a change of those from one species or surface to another it missed by 0.29 eV, or 23% of the changes' mean size. That met our own marks. It had no case like this one, with such a species on this sort of substrate, so these values' errors may be larger. The scale of Ti is set in a metallic crystal, and carries over to other materials less well. On such scales r²SCAN's binding energies of gases were off from measurements by -0.1 to +0.1 eV for Sn, -1.2 to -0.3 eV for Ti, -1.1 to -0.3 eV for Cr, +0.3 to +0.4 eV for Fe and +0.2 to +0.9 eV for Co (at most 0.3%), and no other element was tested. A distance between such a line and another element's has that error too, and shifts between like compounds should be surer. On the molecules by which we chose the PAW files, r²SCAN's shifts differed on average from those of all-electron PySCF, whose whole core relaxes, by 0.05 eV for I (1%; 3 molecules; 0.32 eV in the final-state part alone), 0.09 eV for Ti (3%; 3 molecules; 0.10 eV in the final-state part alone) and 0.04 eV for N (1%; 8 molecules; 0.02 eV in the final-state part alone). In tests on Al, Cu or Ru, a line moved by 0.02 eV on average and 0.07 at most with the holes twice as far apart, at the same coverage (6 holes, in PBEsol); by 0.01 eV on average and 0.02 at most with a finer k-mesh (6 holes, in PBEsol); by 0.04 eV on average and 0.14 at most with a cutoff of 600 eV and exact projectors (6 holes, in r²SCAN). At the top of a tall species the holes' distance moved one by 0.11 eV. No thicker slab of a metal was tested. No shift of a surface species from a free molecule was checked against measurements, and such a one also has the error of the face's vacuum level. The lines are for this coverage, and include the field of the species in the other cells. In three PBEsol tests outside metals, a quarter of the coverage moved a line by 0.14 to 0.37 eV, or 14 to 27% of the species' change to the vacuum level. A line also depends on its structure: bonds 0.02 Å shorter moved one molecule's Hf 4f by 0.22 eV.", "substrate": {"about": "Its own lines are of a hole in a supercell of 128 atoms of the bulk crystal, at the slab's calculated lattice. The scales' crystals have lattices of their own, so even a pure metal's line can differ a little from the one that sets its scale.", "binding_energy_eV": {"Ti 2p3/2": {"r²SCAN": 454.73, "RPBE": 454.75, "PBEsol": 454.76}, "N 1s": {"r²SCAN": 397.22, "RPBE": 397.22, "PBEsol": 397.43}}, "clean_face's_work_function_eV": {"r²SCAN": 2.71, "RPBE": 2.63, "PBEsol": 2.91}, "work_function_with_the_species_in_r²SCAN_eV": 2.62}, "lines": [{"line": "I 3d5/2", "atom": "I1", "which_is": "I in HI, bonded to H, and to Ti of the surface", "atoms_like_it_with_itself": 1, "bond_lengths_ang": {"H": [1.64], "surface Ti": [3.25]}, "height_over_the_clean_face's_outermost_heavy_atom_ang": 2.9, "binding_energy_eV": {"r²SCAN": 621.33, "RPBE": 621.19, "PBEsol": 621.2}, "shifts": [{"from": "free HI's I bonded to H", "eV": {"r²SCAN": -3.52, "RPBE": -3.74, "PBEsol": -3.45}, "initial-state_part_in_r²SCAN_eV": 0.18, "final-state_part_in_r²SCAN_eV": -3.7}], "in_r²SCAN": {"bader_charge_without_and_with_the_hole_e": [0.03, 0.24], "species'_gain_of_bader_electrons_with_the_hole": 0.9, "correction_for_the_hole's_images_already_included_eV": 0.0}}, {"line": "Ti 2p3/2", "atom": "Ti2", "which_is": "surface Ti bonded to 5 N, and to I of the species", "atoms_like_it_with_itself": 1, "bond_lengths_ang": {"N": [2.01, 2.11, 2.12, 2.12, 2.14], "species I": [3.25]}, "height_over_the_clean_face's_outermost_heavy_atom_ang": -0.1, "binding_energy_eV": {"r²SCAN": 454.79, "RPBE": 454.79, "PBEsol": 454.8}, "shifts": [{"from": "the substrate's own line", "eV": {"r²SCAN": 0.06, "RPBE": 0.04, "PBEsol": 0.04}, "initial-state_part_in_r²SCAN_eV": 0.13, "final-state_part_in_r²SCAN_eV": -0.07}], "in_r²SCAN": {"bader_charge_without_and_with_the_hole_e": [1.8, 1.43], "correction_for_the_hole's_images_already_included_eV": 0.0}}], "agreement_of_the_functionals": {"shifts_whose_sign_they_agree_on": 1, "shifts_whose_sign_they_disagree_on": 0, "other_shifts_within_0.1_eV_of_zero_in_one_or_more": 1, "their_mean_span": "0.16 eV, or 9% of the shifts' mean size"}, "clean_face's_top_atoms'_binding_energies_in_r²SCAN_eV": ["Ti bonded to 5 N, 0.2 Å deep: 454.80", "Ti bonded to 6 N, 2.2 Å deep: 454.55"], "structure": {"about": "In Å, with z along the outward normal. The atoms with lines are numbered, and the rest of the species and the slab's nearest atoms follow.", "cell_ang": [[10.77, 0.0, 0.0], [0.0, 10.77, 0.0], [0.0, 0.0, 21.0]], "atoms": ["I1 0.00 0.00 0.00", "Ti2 1.15 0.22 -3.04", "H 0.76 0.16 1.44", "N 1.14 0.22 -5.05", "N 3.21 0.64 -2.90", "N 0.73 2.30 -2.92", "N 1.56 -1.86 -2.92", "N -0.94 -0.20 -2.90", "Ti 3.20 0.63 -5.06", "Ti 0.73 2.29 -5.06", "Ti 1.55 -1.85 -5.06", "Ti -0.93 -0.19 -5.06", "Ti 2.80 2.71 -3.06", "Ti 3.63 -1.44 -3.06", "Ti -1.35 1.89 -3.06", "Ti -0.52 -2.27 -3.06", "N 2.80 2.71 -5.05", "N 3.62 -1.44 -5.05"]}, "run_times": ["the ground state of a slab in VASP, in PBEsol and then RPBE and then r²SCAN (106 atoms): 2,584 s on 16 vCPUs (AMD EPYC).", "a core hole of a slab in VASP, in PBEsol and then RPBE and then r²SCAN, 2 runs (106 atoms): 3,878 to 5,469 s each on 16 vCPUs (AMD EPYC, Intel Xeon)."]}